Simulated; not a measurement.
{"formula": "Ti4Cu2O", "space_group": "Fd-3m", "property": "thermal expansion", "method": {"name": "the quasi-harmonic approximation to first order (Grüneisen's relation), by finite displacements in r²SCAN", "program": "The DFT code for the forces and stresses, with our own scripts for the phonons and their sums", "known_error": "In our test of r²SCAN on 24 metals, mostly elements, the mean coefficient near 300 K was typically 10% from the measured one, and nine in ten were within 27%."}, "notes": ["The phonons are frozen waves at 2 special wavevectors, in supercells of up to 56 atoms, with the crystal pulled and pushed by up to 0.8%.", "The modes and the stiffness are kept as at 0 K, so above 300 K a real crystal's coefficient usually rises further than these do.", "The full quasi-harmonic approximation, which lets the crystal soften as it swells and here, as a simplification, takes each frequency as a straight line in the strain, is no surer than the first order.", "The listed modes are at the volume of 0 K, and their Grüneisen parameters are for pressure from all sides. A single mode's is less sure than a group's, above all at a low frequency.", "Left out are defects, melting and other changes of phase, and any anharmonicity beyond the modes' shift with strain.", "The spins are held in their order of 0 K at every temperature, so the change of volume as that order is lost, as in Invar, is left out too, as is their heat capacity.", "In our test the first-order coefficient in plain r²SCAN was 15% too low for Ti, and 11% for Cu.", "In our test of r²SCAN on magnetic metals, the mean coefficient was 1% too high for Fe, 18% too high for Co, 19% too low for Ni (against values from memory), and 2.4 times the measured one for Cr, which is near its Néel point.", "A mean coefficient is over the directions, and at one temperature unless a range is named. The bulk moduli are Reuss's bound. Those at 0 and 300 K are the static lattice's at those temperatures' volumes, so they have only the softening that comes from swelling. The modes are grouped by frequency, and their Grüneisen parameters are weighted by heat capacity. Those, the thermal pressures and any compliances are at the volume of 0 K with zero-point motion, and the mean coefficient is the thermal pressure over three times the modulus there.", "The remaining notes are on the crystal's structure and ground state.", "r²SCAN can give a metal moments that are too large, or that the real one lacks, and can choose the wrong order."], "caution": "The crystal's structure or ground state is in some doubt; see the notes after the results.", "structure": {"origin_choice": 2, "cell": {"a": 11.39}, "sites": [["Ti", "16c", 0, 0, 0], ["Ti", "48f", 0.4417, 0.125, 0.125], ["Cu", "32e", 0.2089, 0.2089, 0.2089], ["O", "16d", 0.5, 0.5, 0.5]], "relaxed_in": "r²SCAN", "starting_structure": "a measured one from the Crystallography Open Database"}, "values": {"mean_linear_expansion_at_300_K_1e-6_per_K": 8.7, "mean_linear_expansion_by_temperature_1e-6_per_K": {"100 K": 4.0, "200 K": 7.4, "300 K": 8.7, "400 K": 9.2, "500 K": 9.5, "700 K": 9.8, "1000 K": 9.9, "1300 K": 10.0}, "mean_linear_expansion_from_300_to_1000_K_1e-6_per_K": 9.6, "fully_quasi_harmonic_expansion_at_300_K_1e-6_per_K": 9.0, "mean_gruneisen_parameter_at_300_K": 1.51, "mean_frequency_by_third_of_the_modes_cm-1": {"lowest": 144, "middle": 226, "highest": 359}, "gruneisen_parameter_by_third_of_the_modes": {"lowest": 1.3, "middle": 1.5, "highest": 1.9}, "part_of_mean_expansion_by_third_of_the_modes_1e-6_per_K": {"lowest": 2.6, "middle": 3.0, "highest": 3.1}, "thermal_pressure_at_300_K_MPa_per_K": 4.2, "zero_point_swelling_percent_of_volume": 0.57, "volume_at_300_K_Å3_per_atom": 13.33, "density_at_300_K_g_per_cm3": 5.95, "static_bulk_modulus_GPa": 166, "bulk_modulus_at_0_K_GPa": 162, "bulk_modulus_at_300_K_GPa": 160, "heat_capacity_at_constant_pressure_at_300_K_J_per_K_mol_atoms": 22.7, "specific_heat_at_300_K_J_per_g_K": 0.475, "electrons_part_of_heat_capacity_J_per_K_mol_atoms": 0.4, "calculated_wavevectors": [{"at": "L", "percent_of_zone": 50.0, "modes_as_cm-1_and_gruneisen_parameter": [[84, 1.1], [84, 1.1], [93, 1.2], [93, 1.2], [117, 1.2], [117, 1.2], [123, 0.8], [123, 0.8], [124, 1.1], [124, 1.7], [137, 1.6], [145, 1.7], [146, 1.0], [146, 1.0], [146, 1.5], [157, 1.2], [157, 1.2], [160, 1.1], [161, 1.1], [161, 1.1], [168, 1.6], [173, 1.13], [173, 1.13], [178, 1.21], [178, 1.21], [184, 1.65], [187, 1.49], [187, 1.49], [190, 1.82], [191, 1.53], [193, 1.61], [193, 1.61], [203, 1.3], [203, 1.3], [204, 1.11], [207, 1.48], [213, 1.3], [213, 1.3], [213, 1.69], [213, 1.69], [220, 1.18], [227, 2.59], [235, 1.81], [235, 1.81], [237, 1.46], [237, 1.46], [241, 1.33], [242, 1.56], [242, 1.56], [248, 1.51], [249, 1.45], [249, 1.45], [254, 1.65], [255, 1.38], [258, 1.8], [258, 1.8], [261, 1.85], [261, 1.15], [261, 1.74], [261, 1.74], [269, 1.55], [269, 1.55], [273, 1.59], [274, 1.83], [274, 1.83], [309, 1.54], [318, 1.76], [318, 1.76], [336, 1.62], [336, 1.62], [337, 1.59], [341, 1.58], [437, 2.21], [437, 2.21], [438, 2.41], [439, 2.07], [444, 2.14], [444, 2.14], [445, 2.18], [445, 2.18], [450, 2.31], [453, 2.17], [454, 2.35], [454, 2.35]]}, {"at": "X", "percent_of_zone": 50.0, "modes_as_cm-1_and_gruneisen_parameter": [[81, 1.4], [81, 1.4], [99, 1.2], [99, 1.2], [117, 1.2], [117, 1.2], [123, 0.7], [123, 0.7], [125, 1.3], [125, 1.3], [142, 1.4], [142, 1.4], [142, 1.5], [142, 1.5], [163, 1.1], [163, 1.1], [165, 1.5], [165, 1.5], [167, 1.4], [167, 1.4], [170, 1.46], [170, 1.46], [171, 1.36], [171, 1.36], [182, 1.33], [182, 1.33], [182, 1.42], [182, 1.42], [184, 1.33], [184, 1.33], [195, 1.23], [195, 1.23], [200, 1.56], [200, 1.56], [201, 1.37], [201, 1.37], [213, 1.48], [213, 1.48], [215, 1.64], [215, 1.64], [221, 1.25], [221, 1.25], [234, 1.29], [234, 1.29], [239, 2.07], [239, 2.07], [241, 1.36], [241, 1.36], [246, 1.72], [246, 1.72], [248, 1.69], [248, 1.69], [251, 1.59], [251, 1.59], [261, 1.4], [261, 1.4], [262, 1.71], [262, 1.71], [267, 1.88], [267, 1.88], [267, 1.78], [267, 1.78], [274, 1.63], [274, 1.63], [279, 1.46], [279, 1.46], [325, 1.64], [325, 1.64], [335, 1.62], [335, 1.62], [339, 1.58], [339, 1.58], [437, 2.3], [437, 2.3], [441, 2.07], [441, 2.07], [444, 2.16], [444, 2.16], [445, 2.19], [445, 2.19], [450, 2.43], [450, 2.43], [453, 2.22], [453, 2.22]]}]}, "measured": ["Measured: volume 13.35 Å³/atom (diffraction)."], "ground_state": {"method": "r²SCAN", "program": "dft", "energy_above_hull_meV_per_atom": 0, "magnetic_order": "ferromagnetic", "kind_of_order_is_decided_in_this_method": false}, "notes_on_the_results": {"notes": ["As a check, a set that samples the zone more coarsely (one special wavevector, in a supercell of 56 atoms) gives a mean coefficient of 8.7 × 10⁻⁶/K and a mean Grüneisen parameter of 1.51, both at 300 K. Both sets were chosen by the learned potential PET-OMat, which gives 11.8 × 10⁻⁶/K for the mean coefficient at 300 K, on a structure that the potential relaxed and DFT didn't.", "In the coarser set of wavevectors, the Grüneisen parameters of the groups of modes differ by up to 0.04, and their mean frequencies by up to 1%.", "No mode at these wavevectors has a negative Grüneisen parameter.", "In DFT the crystal has no imaginary mode at the wavevectors that were calculated for these numbers, near the volume that zero-point motion gives it. The electrons are smeared by 0.25 eV, which can hide an instability that comes from states near the Fermi level. The crystal is stable throughout the zone in the learned potential PET-OMat, on a structure that the potential relaxed and DFT didn't.", "A separate calculation of its harmonic spectrum, by frozen waves, found no imaginary mode at its own wavevectors.", "The remaining notes are on the crystal's structure and ground state.", "The magnetic order is undecided, since the lowest states are too close to rank with confidence."]}, "run_times": {"this_property": ["The learned potential PET-OMat, relaxation, and quasi-harmonic phonons in supercells (28-atom unit cell): 2.9 min on 4 vCPUs (AMD EPYC).", "r²SCAN single point, 44 runs (spin-polarised): from 18 s (28 atoms, 5×5×5 k-mesh) to 4.1 min (56 atoms, 36 k-points) on 16 vCPUs (AMD EPYC), summing to 1.9 h.", "Together these used 31 vCPU-hours."]}}